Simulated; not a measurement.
{"formula": "Sc3AgAu2", "space_group": "P-3m1", "property": "relaxed structure and formation energy", "method": {"name": "r²SCAN", "program": "our DFT code", "known_error": "On alloys and other crystals with few anions or none in our tests, it missed measured formation enthalpies by 0.05 eV per atom and volumes by 1.5% on average. Its competing phases and elements may have used any of our builds. Put on one zero, their energies agreed within 0.13 meV per atom in nine of ten, but about one magnetic run in fifty ended in another state."}, "notes": ["A learned potential took the relaxation's first steps, and DFT finished it. No distortion of lower symmetry was looked for, except any that an order of spins or orbitals brings, so the crystal may be unstable against one.", "The values with spin–orbit coupling rest on a further run, with no atom moved. All the others leave it out. In our tests on six compounds, our DFT code and VASP differed by 0.01 eV per atom on average in the coupling's effect on the formation energy.", "The hull is built from a list of measured and predicted phases of these elements, in the same method. Most of those were relaxed by a learned potential and then loosely by DFT, which in a few left the potential's cell as it was.", "In our tests the cohesive energies of 22 transition metals missed by 0.4 eV per atom on average, and a compound carries its elements' errors in proportion.", "The states at the Fermi level are averaged over about 0.1 eV.", "A label such as Sc1 counts that element's sites, in the structure's order.", "The formation energy is relative to hcp Sc (ferromagnetic in r²SCAN, unlike the real metal; the moments lower that metal by about 40 meV per Sc atom), fcc Ag and fcc Au."], "structure": {"cell": {"a": 4.793, "c": 11.773}, "sites": [["Sc", "2c", 0, 0, 0.247], ["Sc", "2d", "1/3", "2/3", 0.0788], ["Sc", "2d", "1/3", "2/3", 0.5808], ["Ag", "2d", "1/3", "2/3", 0.3282], ["Au", "1a", 0, 0, 0], ["Au", "1b", 0, 0, 0.5], ["Au", "2d", "1/3", "2/3", 0.8217]], "relaxed_in": "r²SCAN", "before_relaxation": {"source": "a calculated one from the Alexandria database", "space_group": "P-3m1", "cell": {"a": 4.824, "c": 11.825}, "sites": [["Sc", "2c", 0, 0, 0.2474], ["Sc", "2d", "1/3", "2/3", 0.0797], ["Sc", "2d", "1/3", "2/3", 0.5818], ["Ag", "2d", "1/3", "2/3", 0.3302], ["Au", "1a", 0, 0, 0], ["Au", "1b", 0, 0, 0.5], ["Au", "2d", "1/3", "2/3", 0.8246]]}}, "values": {"formation_energy_eV_per_atom": -0.674, "energy_above_hull_meV_per_atom": 7, "cohesive_energy_eV_per_atom": 4.31, "band_gap_eV": 0.0, "states_at_fermi_level_per_eV_per_atom": 0.64, "unenhanced_sommerfeld_coefficient_mJ_per_K2_per_mol_of_atoms": 1.51, "density_g_per_cm3": 9.03, "volume_Å3_per_atom": 19.52, "magnetic_order": "none", "formation_energy_with_spin_orbit_eV_per_atom": -0.701, "band_gap_with_spin_orbit_eV": 0.0, "states_at_fermi_level_with_spin_orbit_per_eV_per_atom": 0.66, "dimensions_of_bonding": 3, "is_polar": false, "nearest_neighbours_Å": {"Sc–Au": 2.84, "Sc–Ag": 2.93}, "neighbours": {"Sc1": "5 Au (3 at 2.88, 1 at 2.91 and 1 at 2.98 Å), 3 Ag at 2.93 Å and 6 Sc (3 at 3.40 and 3 at 3.43 Å)", "Sc2": "7 Au (3 at 2.92, 3 at 3.01 and 1 at 3.03 Å), 1 Ag at 2.94 Å and 6 Sc (3 at 3.33 and 3 at 3.40 Å)", "Sc3": "4 Au (1 at 2.84 and 3 at 2.93 Å), 4 Ag at 2.97 Å and 6 Sc (3 at 3.36 and 3 at 3.43 Å)", "Ag": "8 Sc (3 at 2.93, 1 at 2.94 and 4 at 2.97 Å) and 6 Au (3 at 3.28 and 3 at 3.43 Å)", "Au1": "8 Sc (2 at 2.91 and 6 at 2.92 Å) [cube]", "Au2": "8 Sc (6 at 2.93 and 2 at 2.98 Å) and 6 Ag at 3.43 Å", "Au3": "8 Sc at 2.84 to 3.03 Å and 3 Ag at 3.28 Å"}, "shortest_distances_of_other_pairs_Å": {"Au–Au": 3.47}, "lowest_mixture_of_other_formulas": [{"formula": "ScAu", "space_group": "Cmcm", "share_of_atoms": 0.5, "formation_energy_eV_per_atom": -0.86, "structure_is_by_analogy": true}, {"formula": "ScAg2", "space_group": "I4/mmm", "share_of_atoms": 0.25, "formation_energy_eV_per_atom": -0.292, "structure_is_from": "the Materials Project"}, {"formula": "Sc2Au", "space_group": "Pnma", "share_of_atoms": 0.25, "formation_energy_eV_per_atom": -0.715, "structure_is_from": "the Materials Project"}], "energy_above_that_mixture_meV_per_atom": 7}, "notes_on_the_results": {"notes": ["The ScAu in the mixture lies 5 meV per atom below a measured form, which is in space group Pm-3m (COD 1510291).", "Another structure of this formula, one from Alexandria in space group P4/mmm, lies 9 meV per atom above the crystal.", "No lower state came from starting with parallel or opposed spins."]}, "run_times": {"relaxation_and_ground_state": ["The learned potential PET-MAD, first guess at the structure, which DFT may not use (12 atoms): 14 s on 4 vCPUs (AMD EPYC).", "Our DFT code, r²SCAN single point, 11 runs (12 atoms): from 8 s (144 k-points, light settings) to 37 s (144 k-points, spin-polarised, light settings) on 4 vCPUs (Intel Xeon), summing to 4.8 min.", "Our DFT code, r²SCAN single point (12 atoms, 540 k-points): 10 s on 16 vCPUs (Intel Xeon).", "Our DFT code, r²SCAN relaxation (12 atoms, 243 k-points, 5 steps): 13 s on 16 vCPUs (Intel Xeon).", "Our DFT code, r²SCAN single point with band energies (12 atoms, 243 k-points, bands at 139 k-points): 10 s on 16 vCPUs (AMD EPYC).", "Our DFT code, r²SCAN single point with density of states (12 atoms, 72 k-points, 576-point k-mesh for the density of states): 23 s on 4 vCPUs (Intel Xeon).", "Our DFT code, r²SCAN+SOC single point with density of states (12 atoms, 72 k-points, 576-point k-mesh for the density of states): 19 s on 16 vCPUs (AMD EPYC).", "Together these used 35 vCPU-minutes."]}}